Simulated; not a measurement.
{"formula": "Cr2AlC", "space_group": "P6_3/mmc", "property": "surface energy and work function", "of": {"face": "(1 0 -1 0)", "termination": "Al (out of Cr2Al), with 2 Cr (out of Cr2Al) at 0.85 Å, 2 C at 1.64 Å, Cr2Al at 2.44 Å, Cr2Al at 3.31 Å and 2 C at 4.11 Å beneath it as cut"}, "method": {"name": "r²SCAN on a slab", "program": "dft", "known_error": "In our r²SCAN tests on four faces of Fe and Ni, work functions were 0.25 to 1.0 eV too low, and Fe's mean surface energy matched measurement; other magnets' are untested."}, "notes": ["The slab was started in the crystal's magnetic order, and no other was tried at the face.", "The surface stress is rough: in our test on one face of a metal, it went from 0.8 to 1.9 N/m with the mesh and the thickness.", "The moments are sizes, for each element's outermost atoms, however deep those lie. Each is within a sphere whose radius is about 0.4 of its atom's shortest bond, so a change in that bond at the face changes the value by that alone.", "The cut isn't flat, but goes round some atoms.", "The cut breaks 33.0 Cr–Cr (2.77 to 2.86 Å), 11.0 Al–Al (2.86 Å), 11.0 Cr–Al (2.66 Å) and 11.0 Cr–C (2.01 Å) bonds per nm², for the two new faces together.", "The slab is bare and stoichiometric. A learned potential (PET-OMat) chose its cut and starting positions, from which r²SCAN relaxed it. A reconstruction may have been missed, and no other thickness was tried.", "The remaining notes are on the crystal's structure and ground state.", "r²SCAN can give a metal moments that are too large, or that the real one lacks, and can choose the wrong order."], "caution": "The crystal's structure or ground state is in some doubt; see the notes after the results.", "structure": {"cell": {"a": 2.852, "c": 12.795}, "sites": [["Cr", "4f", "1/3", "2/3", 0.5857], ["Al", "2c", "1/3", "2/3", 0.25], ["C", "2a", 0, 0, 0]], "relaxed_in": "r²SCAN", "starting_structure": "a calculated one from the Materials Project", "slab": {"atoms": 48, "thickness_A": 14.9, "surface_cell": {"a": 2.84, "b": 12.79, "gamma": 90.0}}}, "values": {"surface_energy_J_per_m2": 1.99, "work_function_eV": 4.51, "tensile_surface_stress_averaged_over_directions_N_per_m": 1.1, "outer_atoms_move_out_from_slab_middle_A": {"Al": -0.07}, "moment_within_spheres_of_topmost_atoms_μB": {"Cr": 2.01}, "their_moment_within_spheres_in_the_crystal_μB": {"Cr": 1.32}}, "ground_state": {"method": "r²SCAN", "program": "dft", "energy_above_hull_meV_per_atom": 0, "magnetic_order": "antiferromagnetic"}, "notes_on_the_results": {"notes": ["The remaining notes are on the crystal's structure and ground state.", "In its magnetic order, a distortion strains the crystal by up to 0.2% and shifts atoms by up to 0.04 Å, which is averaged out in the structure that is given."]}, "run_times": {"this_property": ["The learned potential PET-OMat, first guess at the structure, which DFT may not use (16 atoms): 13 s on 4 vCPUs (Intel Xeon).", "The learned potential PET-OMat, screening and relaxations of candidate slabs, 4 runs: from 42 s (at most 96 atoms, 1 face) to 4.6 min (at most 160 atoms, 4 faces) on 16 vCPUs, summing to 8.7 min.", "r²SCAN relaxation in a fixed cell, 3 runs (spin-polarised, cell with vacuum): from 1.7 min (16 atoms, 104 k-points, 6 steps) to 66 min (80 atoms, 21 k-points, 6 steps) on 16 vCPUs (AMD EPYC), summing to 99 min.", "r²SCAN single point, 5 runs (spin-polarised): from 48 s (16 atoms, 1,254 k-points) to 12 min (48 atoms, 95 k-points, cell with vacuum) on 16 vCPUs (AMD EPYC), summing to 19 min.", "r²SCAN single point (80 atoms, 50 k-points, spin-polarised, cell with vacuum): 26 min on 32 vCPUs (AMD EPYC).", "Together these used 48 vCPU-hours.", "These runs were for 3 cuts of its faces together."]}}